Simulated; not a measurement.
{"formula": "HfSeS", "space_group": "P2_1/m", "property": "electric field gradients and quadrupole couplings", "method": {"name": "r²SCAN+rVV10", "program": "dft", "known_error": "In our tests on 74 crystals, 83 quadrupole couplings of various elements lay typically 10% from the measured ones, and within 25% four times in five, though small ones can be far off."}, "notes": ["The gradients are for atoms at rest. Vzz is the tensor's principal value of largest size. A coupling is the size of eQVzz/h, for the isotope's tabulated quadrupole moment Q (Stone, IAEA, INDC(NDS)-0833, 2021).", "Spin–orbit coupling is left out, which can move the gradients at and beside Hf. In our tests it moved some heavy elements' by next to nothing, and Bi's in Bi₂Se₃ by over half.", "The remaining notes are on the crystal's structure and ground state.", "With spin–orbit coupling a gap in r²SCAN+rVV10 is usually too narrow, so it needn't be nearer the real one than the gap without."], "caution": "The crystal's structure or ground state is in some doubt; see the notes after the results.", "structure": {"cell": {"a": 6.388, "b": 3.691, "c": 6.099, "beta": 90.73}, "sites": [["Hf", "2e", 0.2452, 0.25, 0.0035], ["Se", "2e", 0.5867, 0.25, 0.2583], ["S", "2e", 0.9137, 0.25, 0.7671]], "relaxed_in": "r²SCAN+rVV10", "starting_structure": "a calculated one from the Alexandria database"}, "values": {"sites": {"Hf": {"Vzz_1e21_V_per_m2": -3.13, "asymmetry": 0.15, "isotope": "177Hf", "quadrupole_coupling_size_MHz": 255, "highest_NQR_line_MHz": 54.6}, "Se": {"Vzz_1e21_V_per_m2": 0.95, "asymmetry": 0.56}, "S": {"Vzz_1e21_V_per_m2": 0.34, "asymmetry": 0.74, "Vzz_axis": "at 62° to its shortest bond (to Hf)", "isotope": "33S", "quadrupole_coupling_size_MHz": 0.573, "highest_NQR_line_MHz": 0.312}}}, "ground_state": {"method": "r²SCAN+rVV10", "program": "dft", "energy_above_hull_meV_per_atom": 2, "magnetic_order": "none"}, "notes_on_the_results": {"notes": ["By Löwdin's projections, S's p orbital along the axis of Vzz holds 1.53 electrons, and the two across it 1.55 each on average. These counts move charge from anions to cations, so they compare only between sites with like neighbours, and to about 0.03 electron. In our tests an imbalance of under 0.2 electron followed the gradient poorly.", "The remaining notes are on the crystal's structure and ground state.", "At its size, the gap in r²SCAN+rVV10 is typically 20 to 40% too narrow, by our tests, and can be under half the real one."]}, "run_times": {"this_property": ["r²SCAN+rVV10 single point with electric field gradients (6 atoms, 240 k-points): 15 s on 4 vCPUs (AMD EPYC).", "r²SCAN+rVV10 single point (6 atoms, 240 k-points): 20 s on 4 vCPUs (AMD EPYC).", "Together these used 2.3 vCPU-minutes."]}}